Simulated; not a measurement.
{"formula": "Na2RhH2F8", "space_group": "C2/m", "property": "relaxed structure and formation energy", "method": {"name": "r²SCAN", "program": "dft", "known_error": "On oxides and halides in our tests, it missed measured formation enthalpies by 0.07 eV per atom and volumes by 1% on average. Its competing phases and elements may have used any of our builds. Put on one zero, their energies agreed within 0.13 meV per atom in nine of ten, but about one magnetic run in fifty ended in another state."}, "notes": ["A learned potential took the relaxation's first steps, and DFT finished it. No distortion of lower symmetry was looked for, except any that an order of spins or orbitals brings, so the crystal may be unstable against one.", "The hull is built from a list of measured and predicted phases of these elements, in the same method. Most of those were relaxed by a learned potential and then loosely by DFT, which in a few left the potential's cell as it was.", "In our tests the cohesive energies of 22 transition metals missed by 0.4 eV per atom on average, and a compound carries its elements' errors in proportion.", "A label such as F1 counts that element's sites, in the structure's order.", "The formation energy is relative to bcc Na, fcc Rh, H₂ molecules and F₂ molecules.", "Our list of phases has no other structure of this formula, so none was compared.", "The calculation leaves out spin–orbit coupling, which is strong on Rh, and can change or remove the moments, and with them the order and any gap.", "r²SCAN can choose the wrong magnetic order, or give one to a crystal that really has none."], "caution": "Some of these results are doubtful; see the notes after them.", "structure": {"cell": {"a": 7.382, "b": 7.987, "c": 5.441, "beta": 114.49}, "sites": [["Na", "4g", 0, 0.2633, 0], ["Rh", "2c", 0, 0, 0.5], ["H", "4i", 0.351, 0, 0.2787], ["F", "4i", 0.1438, 0, 0.2669], ["F", "4i", 0.4645, 0, 0.2341], ["F", "8j", 0.1642, 0.1681, 0.7329]], "relaxed_in": "r²SCAN", "before_relaxation": {"source": "a guess, made by putting other elements into another crystal's structure, and relaxing or resizing it with learned potentials", "space_group": "C2/m", "cell": {"a": 7.351, "b": 8.046, "c": 5.392, "beta": 113.89}, "sites": [["Na", "4g", 0, 0.2631, 0], ["Rh", "2c", 0, 0, 0.5], ["H", "4i", 0.3546, 0, 0.2813], ["F", "4i", 0.1433, 0, 0.2641], ["F", "4i", 0.4682, 0, 0.236], ["F", "8j", 0.1648, 0.1687, 0.7321]]}}, "values": {"formation_energy_eV_per_atom": -2.173, "energy_above_hull_meV_per_atom": 0, "cohesive_energy_eV_per_atom": 3.66, "band_gap_eV": 0.68, "gap_is_direct": true, "least_direct_gap_eV": 0.68, "density_g_per_cm3": 3.45, "volume_Å3_per_atom": 11.23, "magnetic_order": "ferromagnetic", "kind_of_order_is_decided_in_this_method": false, "net_moment_μB_per_formula_unit": 1.0, "dimensions_of_bonding": 3, "is_polar": false, "nearest_neighbours_Å": {"H–F": 0.96, "Rh–F": 1.9, "Na–F": 2.35}, "neighbours": {"Na": "8 F at 2.35 to 2.53 Å [NaF₈ square antiprism]", "Rh": "6 F (4 at 1.90 and 2 at 1.96 Å) [RhF₆ octahedron, angles 86 to 94°]", "H": "1 F at 0.96 Å, facing 1 F at 1.50 Å (F–H···F 165°)", "F1": "1 H at 1.50 Å (bonded to another atom), 1 Rh at 1.96 Å and 2 Na at 2.53 Å", "F2": "1 H at 0.96 Å and 2 Na at 2.35 Å (Na–F–Na 107°)", "F3": "1 Rh at 1.90 Å and 2 Na at 2.36 and 2.37 Å"}, "shortest_distances_of_other_pairs_Å": {"Na–Rh": 3.44, "Na–Na": 3.7}, "lowest_mixture_of_other_formulas": [{"formula": "Na2RhF6", "space_group": "P4_2/mnm", "share_of_atoms": 0.692, "formation_energy_eV_per_atom": -2.378, "structure_is_by_analogy": true}, {"formula": "HF", "space_group": "Cmc2_1", "share_of_atoms": 0.308, "formation_energy_eV_per_atom": -1.647, "structure_is_from": "our own calculations"}], "energy_above_that_mixture_meV_per_atom": -20}, "notes_on_the_results": {"notes": ["The lowest orders that were compared lie within 1 meV per magnetic atom of each other, so in this method the crystal would order only below about 10 K, if at all, unless other pairs of spins couple more strongly.", "Through its 8 F, Na shares edges with 4 Na and 2 Rh, and corners with 2 Rh. Through its 6 F, Rh shares edges with 4 Na, and corners with 4 Na.", "The relaxed crystal is itself among the listed phases, one built by analogy with a form of Na₂CrH₂F₈.", "The magnetic order is undecided, since the lowest states are too close to rank with confidence.", "The gap depends on the order: in r²SCAN and on the same k-points, another state, with opposed spins and no net moment, has a gap that is 0.07 eV wider.", "The band gap is direct, at the zone-boundary point k = (0, 1, 0). Both edges of the gap belong to the minority spin. Here k is in the reciprocal axes of the conventional cell.", "Without a U, the gap in r²SCAN of a compound with moments on an open d shell can be several times too narrow."]}, "run_times": {"relaxation_and_ground_state": ["The learned potential PET-MAD, first guess at the structure, which DFT may not use (13 atoms): 18 s on 4 vCPUs (AMD EPYC).", "r²SCAN single point, 7 runs (13 atoms): from 5 s (100 k-points, light settings) to 11 s (96 k-points, spin-polarised, light settings) on 4 vCPUs (AMD EPYC), summing to 57 s.", "r²SCAN single point, 8 runs (spin-polarised): from 6 s (26 atoms, 50 k-points, light settings) to 22 s (13 atoms, 294 k-points) on 16 vCPUs, summing to 81 s.", "r²SCAN relaxation (13 atoms, 120 k-points, spin-polarised, 6 steps): 13 s on 16 vCPUs (AMD EPYC).", "r²SCAN single point with band energies, 2 runs (13 atoms, 294 k-points, spin-polarised): 12 s (bands at 5 k-points) and 16 s (bands at 225 k-points) on 16 vCPUs (AMD EPYC).", "Together these used 38 vCPU-minutes."]}}